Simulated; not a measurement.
{"formula": "Mg3Au4In4", "space_group": "Immm", "property": "electric field gradients and quadrupole couplings", "method": {"name": "r²SCAN", "program": "dft", "known_error": "These runs use's own PAW data, which differ from the ground state's."}, "notes": ["The gradients are for atoms at rest. Vzz is the tensor's principal value of largest size. A coupling is the size of eQVzz/h, for the isotope's tabulated quadrupole moment Q (Stone, IAEA, INDC(NDS)-0833, 2021). A site's number counts its element's sites in the structure's order.", "Spin–orbit coupling is left out, which can move the gradients at and beside Au and In. In our tests it moved some heavy elements' by next to nothing, and Bi's in Bi₂Se₃ by over half."], "caution": "Some of these results are doubtful; see the notes after them.", "structure": {"cell": {"a": 3.329, "b": 8.222, "c": 16.625}, "sites": [["Mg", "2a", 0, 0, 0], ["Mg", "4j", 0.5, 0, 0.4066], ["Au", "4h", 0, 0.2186, 0.5], ["Au", "4i", 0, 0, 0.2656], ["In", "8l", 0, 0.308, 0.3387]], "relaxed_in": "r²SCAN", "starting_structure": "a guess, made by putting other elements into a known structure and scaling its cell"}, "values": {"sites": {"Mg1": {"Vzz_1e21_V_per_m2": 2.44, "asymmetry": 0.18, "isotope": "25Mg", "quadrupole_coupling_size_MHz": 11.8, "highest_NQR_line_MHz": 3.5}, "Mg2": {"Vzz_1e21_V_per_m2": 1.01, "asymmetry": 0.85, "isotope": "25Mg", "quadrupole_coupling_size_MHz": 4.85, "highest_NQR_line_MHz": 1.31}, "Au1": {"Vzz_1e21_V_per_m2": -9.02, "asymmetry": 0.86, "Vzz_axis": "along c", "isotope": "197Au", "quadrupole_coupling_size_MHz": 119, "highest_NQR_line_MHz": 66.7}, "Au2": {"Vzz_1e21_V_per_m2": 12.2, "asymmetry": 0.2, "Vzz_axis": "along a", "isotope": "197Au", "quadrupole_coupling_size_MHz": 161, "highest_NQR_line_MHz": 81.2}, "In": {"Vzz_1e21_V_per_m2": 8.16, "asymmetry": 0.9, "isotope": "115In", "quadrupole_coupling_size_MHz": 152, "highest_NQR_line_MHz": 23.7}}}, "ground_state": {"method": "r²SCAN", "program": "dft", "energy_above_hull_meV_per_atom": 87, "magnetic_order": "none"}, "notes_on_the_results": {"notes": ["At Au2, a coarser mesh of k-points changes the gradient by 8%.", "By Löwdin's projections in the DFT code, Au1's d orbitals hold 9.76 electrons, and dxy + dx²−y² − (dxz + dyz)/2 − dz² is +0.06, with z along the axis of Vzz; Au2's d orbitals hold 9.67 electrons, and dxy + dx²−y² − (dxz + dyz)/2 − dz² is −0.06, with z along the axis of Vzz. These counts move charge from anions to cations, so they compare only between sites with like neighbours, and to about 0.03 electron. A positive imbalance makes Vzz more positive, but uneven p orbitals, which aren't counted, often outweigh it.", "The gradient at Au1 and Au2 is less sure than the known error says. Those of linear gold(I) were 11 to 38% too small, and those of square-planar gold(III) up to 1.9 mm/s off, most of all where the measured one is near zero.", "At Mg1, Mg2 and In, a coarser mesh of k-points may change the gradient by up to a quarter, or by 0.04 × 10²¹ V/m² where it is small.", "Where the asymmetry is near 1, Vzz's sign and axis say little.", "The remaining notes are on the crystal's structure and ground state.", "The crystal's relaxation moved far from the starting structure."]}, "run_times": {"this_property": ["r²SCAN single point with electric field gradients (11 atoms, 800 k-points): 70 s on 4 vCPUs (Intel Xeon).", "r²SCAN single point with electric field gradients on a coarser k-mesh as a check (11 atoms, 405 k-points): 28 s on 4 vCPUs (Intel Xeon).", "r²SCAN single point (11 atoms, 405 k-points): 53 s on 4 vCPUs (Intel Xeon).", "Together these used 10 vCPU-minutes."]}}